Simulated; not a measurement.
{"formula": "C12H10Br2", "space_group": "C2/c", "property": "refractive index and optical absorption", "method": {"name": "r²SCAN+rVV10 by independent particles, moved to HSE06's gap, without excitons, local fields, phonons or spin–orbit coupling", "program": "dft", "known_error": "In our tests on three crystals of molecules or rare-gas atoms the refractive index was 6 to 9% too high, partly because their relaxed cells are denser than the measured ones."}, "notes": ["Local fields, which are strong in a molecule or a molecular ion, would lower the index most along its bonds, and can halve the birefringence.", "The onsets rest on HSE06's gap, which is too narrow in such crystals, and leave out excitons, which lower a real edge and so take back much of that error, or reverse it. In our two tests, that gap lay 0.3 and 0.4 eV above the measured edge of absorption.", "The remaining notes are on the crystal's structure and ground state.", "In a crystal of molecules, the gap in r²SCAN+rVV10 was typically 35 to 45% narrower than by G₀W₀ in our tests."], "values": {"refractive_index_at_long_wavelengths": 1.92, "electronic_permittivity": 3.69, "refractive_index_at_589_nm": 2.0, "refractive_index_at_589_nm_by_polarisation": {"along b": 1.74, "at 13° from c": 2.04, "at 18° from a": 2.19}, "birefringence_at_long_wavelengths": 0.38, "birefringence_at_589_nm": 0.447, "abbe_number": 14, "onset_of_direct_absorption_at_1_per_μm_eV": 3.74, "onset_above_band_gap_eV": 0.05, "onset_of_direct_absorption_at_10_per_μm_eV": 3.78, "direct_absorption_at_589_nm_per_μm": 0, "efficiency_of_an_ideal_solar_cell_0.5_μm_thick_by_direct_absorption_percent": 0.4}, "structure": {"cell": {"a": 20.31, "b": 3.919, "c": 12.621, "beta": 95.69}, "sites": [["C", "8f", 0.0648, 0.1491, 0.354], ["C", "8f", 0.1362, 0.1608, 0.3967], ["C", "8f", 0.1585, 0.3021, 0.4935], ["C", "8f", 0.1843, 0.0217, 0.3358], ["C", "8f", 0.2263, 0.3206, 0.5326], ["C", "8f", 0.2495, 0.4713, 0.6306], ["H", "8f", 0.0348, 0.0176, 0.4087], ["H", "8f", 0.0444, 0.4066, 0.3428], ["H", "8f", 0.0594, 0.0185, 0.2774], ["H", "8f", 0.1675, 0.0955, 0.76], ["H", "8f", 0.2146, 0.4159, 0.1797], ["Br", "8f", 0.0943, 0.4837, 0.5789]], "relaxed_in": "r²SCAN+rVV10", "starting_structure": "a measured one from the Crystallography Open Database"}, "ground_state": {"method": "r²SCAN+rVV10", "program": "dft", "energy_above_hull_meV_per_atom": 121, "magnetic_order": "none"}, "notes_on_the_results": {"notes": ["Every transition is moved up by 0.67 eV, which makes the least direct gap 3.74 eV, as in HSE06. The band gap in HSE06 is 3.69 eV, and without phonons nothing is absorbed between the two.", "The transition across r²SCAN+rVV10's least direct gap, at Γ, is weak: its Kane energy 2|p|²/m is 0.89 eV, as a mean over polarisations. That is summed over the 2 transitions within about 0.03 eV of the lowest. The first transition at that point whose mean Kane energy is 1 eV or more lies 0.84 eV higher. But absorption is strong just above that gap, so the transition across the least direct gap doesn't describe the edge.", "Some polarisation reaches 1 per μm at 3.74 eV, and at 3.83 eV all of them do, a spread of 0.09 eV. The first polarisation lies along b and the last at 32° from a, 90° apart.", "Up to 11 eV, the mean ε₂, smoothed by 0.1 eV, has 7 peaks, of which the lowest in energy and the most prominent are 4.3 at 3.9 eV, 9.8 at 4.7 eV, 2.9 at 5.7 eV and 3.8 at 8.1 eV."]}, "run_times": {"this_property": ["HSE06 single point with band energies (48 atoms, 10 k-points, bands at 6 k-points): 21 s on 16 vCPUs (Intel Xeon).", "r²SCAN+rVV10 single point with independent-particle optics (48 atoms, 40 k-points, 20-point k-mesh for the optics, 191 bands, k·p interpolation between the k-points): 29 s on 16 vCPUs (AMD EPYC).", "r²SCAN+rVV10 single point with independent-particle optics (48 atoms, 40 k-points, 1 k-point for the optics, 69 empty bands): 19 s on 16 vCPUs (AMD EPYC).", "Together these used 18 vCPU-minutes."]}}